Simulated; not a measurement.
{"formula": "GaSe", "space_group": "P6_3/mmc", "property": "point defect", "of": {"defect": "F on Se's site"}, "method": {"name": "r²SCAN+rVV10 supercell at one k-point, searched from several starting structures in PBEsol, corrected for its size, and set against HSE06's band edges", "program": "VASP 6.6.1, with our DFT code for the band edges and the permittivity, and pydefect 0.10.1 for the correction", "known_error": "Twenty donors' levels were 0.15 eV from measured ones on average, but the seven deeper than 0.1 eV were 0.4 off and the worst 1.4; formation energies were 0.5 eV off for Schottky and Frenkel pairs, nearly all in halides, and a like calculation of neutral oxygen vacancies was 0.8 eV off."}, "notes": ["Charges from +1 to −1 were calculated, in a supercell of 56 atoms whose images lie 9.9 Å apart. There, at one mean-value k-point, away from Γ, VASP relaxed eight defect structures with PBEsol, and then, with r²SCAN+rVV10, the best at each charge that the defect held. A relaxation stops, often at its first step in the second functional, once it is predicted to gain under 4 meV more in the first or 8 meV in the second, and that gain is counted. One that runs out of steps may have up to 50 meV left. The size correction (after Kumagai and Oba) uses a static permittivity of 6.0 to 10.3 by axis.", "F₂ is taken as no richer than at 1000 K and 1 bar, and all else is at 0 K.", "The remaining notes are on the crystal's structure and ground state.", "The gap in r²SCAN+rVV10 is typically 20 to 30% too narrow, by our tests."], "caution": "Some of these results are doubtful; see the notes after them.", "structure": {"cell": {"a": 3.754, "c": 16.115}, "sites": [["Ga", "4f", "1/3", "2/3", 0.1745], ["Se", "4f", "1/3", "2/3", 0.6027]], "relaxed_in": "r²SCAN+rVV10", "starting_structure": "a measured one from the Crystallography Open Database"}, "values": {"host_band_gap_eV": 1.88, "stable_charges": [1, 0, -1], "transition_levels": [{"charges": "+1/0", "above_valence_band_eV": 0.75, "below_conduction_band_eV": 1.13}, {"charges": "0/-1", "above_valence_band_eV": 0.83, "below_conduction_band_eV": 1.05}], "formation_energy_with_fermi_level_at_valence_band_top_eV": {"+1": 1.04, "0": 1.79, "-1": 2.62}, "formation_energy_with_fermi_level_in_mid_gap_eV": 1.68, "growth_for_these_energies": {"favours_the_defect": "most", "chemical_potentials_from_elements_at_0_K_eV": {"F": -3.93, "Se": -1.35}, "in_equilibrium_with": ["elemental Ga", "solid GaF₃ from the Materials Project"]}, "unpaired_electrons": {"+1": 0, "0": 1, "-1": 0}, "capture_of_a_carrier": {"charge_before": 0, "captures": "electron", "zero_phonon_line_eV": 1.05, "relaxation_energy_eV": 0.82, "mean_phonon_energy_meV": 13, "huang_rhys_factor": 61.9, "classical_barrier_to_nonradiative_capture_eV": 0.02, "emission_peak_if_radiative_eV": null, "emission_width_at_300_K_eV": null}}, "ground_state": {"method": "r²SCAN+rVV10", "program": "our DFT code", "energy_above_hull_meV_per_atom": 0, "magnetic_order": "none"}, "notes_on_the_results": {"notes": ["Aligned by the mean electrostatic potential, HSE06's valence-band top lies 0.19 eV below r²SCAN+rVV10's, and its conduction-band bottom 0.26 eV above r²SCAN+rVV10's, whose gap is 1.44 eV with the supercell's settings. Unless it is said below, a deep level stays put while those edges move, so its depth changes by that edge's shift.", "At a charge of +1, it has 3 Ga at 2.18 to 2.22 Å, where Se had 3 Ga at 2.46 Å, and lies 0.7 Å off the site. At a charge of 0, with one unpaired electron and 40% of the atoms' spin on one Ga, it has 2 Ga at 1.99 to 2.03 Å, where Se had 3 Ga at 2.46 Å (of which 1 Ga is now 2.75 Å away), and lies 0.8 Å off the site. At a charge of −1, it has 2 Ga at 1.89 to 2.19 Å, where Se had 3 Ga at 2.46 Å (of which 1 Ga is now 2.84 Å away), and lies 0.8 Å off the site.", "At a charge of 0 the defect can capture an electron from the conduction-band bottom, which frees 1.05 eV. The atoms then move, by 7.5 amu^½ Å in mass-weighted distance, and give 0.82 eV to phonons, so the emission peaks at 0.22 eV. Of that relaxation, 0.06 eV is the correction for the cell's size, mostly for the ions' polarisation beyond it. The motion and its forces are only those within the cell. By the forces that set off that motion, the phonons' mean energy is 13 meV, and so the Huang–Rhys factor is 62. That makes the band 0.25 eV wide at half its height in the cold, and 0.49 eV at 300 K. The two states' parabolas cross 0.02 eV up, which is the classical barrier to capture without light. Any error in HSE06's gap passes into these energies. Stiff modes rule the phonons' mean energy, so the Huang–Rhys factor is a lower bound. By these energies so much of what the capture frees goes to phonons that it would hardly give light, so its peak and width are only for information. In our tests in GaN, this method's emission peaks were 0.15 to 0.9 eV too low.", "The charge 0 is stable by only 0.04 eV, which is within this method's error, so it may not be stable at all. Only the nearest neighbours are listed, so longer bonds may be left out."]}, "run_times": {"this_property": ["Our DFT code, r²SCAN single point, 2 runs (8 atoms): 7 s (72 k-points) and 7 s (300 k-points) on 4 vCPUs (AMD EPYC).", "Our DFT code, r²SCAN single point with band energies, 3 runs (8 atoms): from 6 s (72 k-points, bands at 8 k-points) to 11 s (72 k-points, bands at 56 k-points) on 4 vCPUs (AMD EPYC), summing to 23 s.", "Our DFT code, HSE06 single point with band energies (8 atoms, 98 k-points, bands at 3 k-points): 51 s on 16 vCPUs (AMD EPYC).", "Our DFT code, r²SCAN DFPT Γ-point phonons, permittivity and Born charges with their ground state (8 atoms, 128 k-points, 432-point k-mesh for the density and further k-points of its own for the field's response): 32 s on 16 vCPUs (AMD EPYC).", "pydefect, finite-size charge corrections, 9 runs: 2 to 4 s each on 4 vCPUs (AMD EPYC), summing to 24 s.", "Its runs, timed or not, include those on the perfect crystal, and any on an element, but not those behind its hull of competing phases."]}}